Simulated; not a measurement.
{"formula": "Ti8WGa2", "space_group": "C2/m", "property": "electric field gradients and quadrupole couplings", "method": {"name": "r²SCAN", "program": "dft", "known_error": "In our tests on 74 crystals, none a known magnet or with a U, 83 quadrupole couplings lay typically 10% from the measured ones, but small ones can be far off, and in four salts with nearly degenerate d orbitals Fe's Mössbauer splittings were mostly 1.6 to 3 times too large."}, "notes": ["The gradients are for atoms at rest. Vzz is the tensor's principal value of largest size. A coupling is the size of eQVzz/h, for the isotope's tabulated quadrupole moment Q (Stone, IAEA, INDC(NDS)-0833, 2021). A site's number counts its element's sites in the structure's order.", "Spin–orbit coupling is left out, which can move the gradients at and beside W. In our tests it moved some heavy elements' by next to nothing, and Bi's in Bi₂Se₃ by over half.", "We haven't compared a gradient at W with measurement, so the known error doesn't cover it.", "The gradients are those of the magnetic state, whose order, uneven filling of the orbitals or slight distortion can give a site a gradient or an asymmetry that the structure's symmetry forbids. Where it makes a site's atoms differ, the largest is given. An NQR line leaves out the hyperfine field of that order, which would split it.", "The remaining notes are on the crystal's structure and ground state.", "r²SCAN can give a metal moments that are too large, or that the real one lacks, and can choose the wrong order."], "caution": "Some of these results are doubtful; see the notes after them.", "values": {"sites": {"Ti1": {"Vzz_1e21_V_per_m2": -2.62, "asymmetry": 0.2, "isotope": "49Ti", "quadrupole_coupling_size_MHz": 15.6, "highest_NQR_line_MHz": 3.33}, "Ti2": {"Vzz_1e21_V_per_m2": 2.73, "asymmetry": 0.91, "isotope": "49Ti", "quadrupole_coupling_size_MHz": 16.3, "highest_NQR_line_MHz": 3.18}, "Ti3": {"Vzz_1e21_V_per_m2": 1.32, "asymmetry": 0.83, "isotope": "49Ti", "quadrupole_coupling_size_MHz": 7.86, "highest_NQR_line_MHz": 1.56}, "Ti4": {"Vzz_1e21_V_per_m2": 2.18, "asymmetry": 0.85, "isotope": "49Ti", "quadrupole_coupling_size_MHz": 13.0, "highest_NQR_line_MHz": 2.57}, "W": {"Vzz_1e21_V_per_m2": 22.6, "asymmetry": 0.16}, "Ga": {"Vzz_1e21_V_per_m2": 1.23, "asymmetry": 0.75, "Vzz_axis": "at 43° to its shortest bond (to Ti)", "isotope": "69Ga", "quadrupole_coupling_size_MHz": 5.09, "highest_NQR_line_MHz": 2.77}}}, "structure": {"cell": {"a": 13.207, "b": 4.53, "c": 7.162, "beta": 122.13}, "sites": [["Ti", "4i", 0.0908, 0, 0.4454], ["Ti", "4i", 0.1768, 0, 0.9081], ["Ti", "4i", 0.3686, 0, 0.8222], ["Ti", "4i", 0.4493, 0, 0.2709], ["W", "2a", 0, 0, 0], ["Ga", "4i", 0.2727, 0, 0.3512]], "relaxed_in": "r²SCAN", "starting_structure": "a calculated one from the Alexandria database"}, "ground_state": {"method": "r²SCAN", "program": "dft", "energy_above_hull_meV_per_atom": 54, "magnetic_order": "antiferromagnetic"}, "notes_on_the_results": {"notes": ["By Löwdin's projections, Ga's p orbital along the axis of Vzz holds 0.94 electrons, and the two across it 0.98 each on average. These counts move charge from anions to cations, so they compare only between sites with like neighbours, and to about 0.03 electron. In our tests an imbalance of under 0.2 electron followed the gradient poorly.", "At Ti1, Ti2, Ti3, Ti4 and W, a coarser mesh of k-points may change the gradient by up to a quarter, or by 0.04 × 10²¹ V/m² where it is small.", "Where the asymmetry is near 1, Vzz's sign and axis say little."]}, "run_times": {"this_property": ["r²SCAN single point with electric field gradients, 2 runs (22 atoms, spin-polarised): 65 s (240 k-points) and 2.8 min (504 k-points) on 16 vCPUs (AMD EPYC).", "r²SCAN single point (22 atoms, 288 k-points, spin-polarised): 1.7 min on 16 vCPUs (AMD EPYC).", "Together these used 88 vCPU-minutes."]}}